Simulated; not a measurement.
{"material": "amorphous Ta₈₂La₁₈ oxide", "family": "optical oxide films and glasses", "design": {"base": "Ta", "second": "La", "second_percent": 18, "third": null, "third_percent": 0, "fourth": null, "fourth_percent": 0}, "nominal_atomic_percent": {"La": 5.42, "O": 69.88, "Ta": 24.7}, "method": "One cell of this glass, which learned potentials quenched from the melt and DFT then relaxed. One cell's values scatter about the glass's. Springs kept the hot anions from pairing. So fast a quench leaves more disorder than a real glass has, and the composition may really crystallise or unmix. VASP then calculated the cells in r²SCAN+rVV10 at one k-point, without spin. A cell counts as relaxed if no force is over 0.15 eV/Å. A learned potential proposes how the ions follow a strain or a field, and directions in which it slides are pinned. That can leave one cell's modulus a fifth too high. The moduli are Voigt's averages, an upper bound. Neighbours are counted within 1.32 times the cation's usual distance to its three nearest anions, and their means are over the cations. The mean bond length averages each kind of bond's median. The formation energy is from the elements' crystals and molecules, whose runs had their own cutoff and k-meshes, with no correction. The electrons' responses are plain r²SCAN's. The spectrum is of independent electrons on a finer mesh, with the empty bands raised by HSE06's shift. Tauc's line is fitted where α is 30,000 to 200,000 per cm, and no gap is given where it ends well below the cells' lowest transitions. The index is at 633 nm, from ε∞ in a finite field, with that spectrum's dispersion.", "check_against_measurements": {"summary": "Against measurements on dense films and bulk glasses of oxides and oxynitrides, this method's mean error, and its root-mean-square error in a change, were: density 1% low and 5% (45 cases); Young's modulus 18% low and 21% (29 cases); index 1% high and 3% (34 cases); dielectric constant κ 3% low and 37% (76 cases); Tauc gap 13% low and 23% (31 cases, and 1 with no value). Over amorphous materials of all sorts, they were 1% high and 2% for 50 bond lengths, and 1% high and 13% for 53 coordination numbers. No formation energy or thermal conductivity was compared.", "properties": {"density": {"bar": "met", "least_change_taken_as_resolved": "12%"}, "Young's modulus": {"bar": "missed, with an error in a change of 21% (23% among films), against a bar of 11% and 64% for predicting no change", "least_change_taken_as_resolved": "26%"}, "refractive index": {"bar": "missed, with an error in a change of 4.1% among films, against a bar of 3.5% and 19% for predicting no change", "least_change_taken_as_resolved": "7%"}, "dielectric constant κ": {"bar": "missed, with an error in a change of 37% (45% among films), against a bar of 15% and 90% for predicting no change", "least_change_taken_as_resolved": "57%"}, "Tauc gap": {"bar": "missed, with an error in a change of 23%, against a bar of 9% and 39% for predicting no change", "least_change_taken_as_resolved": "26%"}, "mean bond length": {"bar": "missed, with an error in a change of 2.7% among films, against a bar of 2% and 22% for predicting no change", "least_change_taken_as_resolved": "4%"}, "mean coordination number": {"bar": "missed, with an error in a change of 13% (15% among films), against a bar of 10% and 69% for predicting no change", "least_change_taken_as_resolved": "17%"}}}, "atoms_in_the_cell": {"La": 6, "O": 69, "Ta": 24}, "density_g_per_cm3": 7.645, "youngs_modulus_gpa": 97.719, "mean_coordination": 6.2, "mean_bond_length_angstrom": 2.095, "formation_energy_ev_per_atom": -3.183, "static_dielectric_constant": 20.075, "refractive_index": 2.115, "tauc_gap_ev": 4.694, "bulk_modulus_gpa": 80.729, "shear_modulus_gpa": 37.635, "electronic_dielectric_constant": 4.302, "hse06_gap_between_levels_at_gamma_ev": 4.761, "failures": [], "structure_from_the_learned_potential": {"cubic_cell_side_angstrom": 11.24, "positions_angstrom": {"La": [[8.623, 3.054, 1.58], [2.498, 8.342, 7.119], [7.353, 8.198, 4.584], [9.374, 11.02, 6.946], [10.27, 6.726, 7.474], [4.902, 2.89, 11.122]], "O": [[0.372, 1.294, 3.583], [11.226, 3.214, 0.071], [6.393, 7.185, 9.661], [9.733, 9.999, 1.155], [9.588, 6.972, 5.371], [4.792, 9.246, 8.022], [11.115, 4.194, 5.718], [3.633, 4.786, 6.46], [1.931, 6.094, 4.724], [9.656, 3.205, 9.331], [9.194, 7.738, 2.913], [3.728, 9.087, 10.391], [6.739, 2.868, 8.139], [1.378, 0.741, 6.218], [4.304, 4.789, 1.071], [4.629, 7.519, 5.948], [11.144, 1.381, 8.198], [7.909, 9.947, 10.525], [3.93, 1.084, 8.023], [0.402, 7.361, 2.926], [5.04, 2.127, 5.819], [2.087, 4.944, 10.174], [2.987, 8.79, 3.061], [9.753, 1.649, 5.692], [3.817, 0.49, 10.918], [2.29, 2.949, 4.766], [3.284, 10.848, 4.988], [7.122, 4.353, 10.467], [11.197, 9.979, 3.517], [2.046, 3.188, 7.637], [0.064, 5.658, 0.866], [5.685, 9.522, 3.665], [2.536, 2.69, 0.876], [8.656, 5.856, 9.153], [8.962, 1.009, 2.752], [9.189, 9.556, 5.076], [11.183, 8.152, 0.104], [7.455, 2.815, 4.777], [6.115, 5.729, 7.02], [2.455, 7.157, 0.91], [9.776, 8.722, 8.656], [6.511, 5.96, 4.225], [2.698, 0.445, 2.557], [6.686, 1.591, 0.323], [6.346, 3.552, 2.334], [8.823, 5.507, 1.075], [1.456, 7.945, 9.156], [9.158, 1.374, 11.204], [4.164, 6.449, 3.395], [1.411, 5.728, 7.374], [10.661, 10.892, 9.99], [6.395, 6.453, 1.234], [3.885, 6.646, 8.429], [7.249, 8.224, 7.032], [6.946, 0.239, 6.611], [1.99, 5.018, 2.316], [0.464, 8.417, 6.0], [1.74, 10.141, 0.406], [8.502, 0.932, 8.761], [5.899, 0.298, 9.222], [2.361, 10.553, 8.465], [8.791, 7.66, 0.0], [4.728, 4.142, 4.123], [5.134, 0.965, 3.261], [8.759, 4.386, 6.883], [4.371, 3.857, 9.108], [1.541, 1.442, 10.003], [0.251, 0.936, 0.95], [9.638, 3.802, 3.489]], "Ta": [[7.592, 0.512, 10.306], [1.964, 8.431, 10.873], [5.411, 5.305, 2.407], [1.411, 4.348, 0.585], [5.82, 1.412, 7.388], [1.927, 1.162, 4.442], [1.679, 4.579, 5.777], [5.763, 2.514, 4.079], [9.784, 9.309, 10.445], [10.586, 8.371, 4.461], [10.414, 0.014, 2.328], [10.069, 6.989, 1.401], [4.068, 10.308, 3.421], [4.104, 10.581, 9.265], [9.337, 3.345, 5.238], [2.298, 6.835, 2.842], [2.177, 0.766, 0.685], [10.742, 1.648, 10.123], [8.207, 4.054, 8.665], [5.046, 5.742, 5.468], [7.506, 6.205, 10.922], [3.07, 4.955, 8.493], [5.81, 7.53, 7.886], [1.824, 1.341, 7.984]]}}, "structure_relaxed_by_dft": {"cubic_cell_side_angstrom": 11.09, "positions_angstrom": {"La": [[8.445, 3.136, 1.819], [2.514, 8.16, 7.058], [7.256, 8.095, 4.522], [9.254, 10.816, 7.01], [10.206, 6.289, 7.398], [4.915, 2.604, 0.087]], "O": [[0.203, 1.083, 3.576], [0.316, 3.342, 11.054], [6.341, 7.114, 9.505], [8.966, 10.351, 0.756], [9.502, 6.884, 5.326], [4.762, 9.143, 7.963], [11.015, 4.197, 5.778], [3.741, 4.654, 6.375], [2.018, 6.113, 4.863], [9.796, 3.319, 8.978], [8.968, 7.681, 2.844], [3.711, 8.871, 10.391], [6.483, 3.205, 7.492], [1.34, 0.543, 6.171], [3.942, 4.694, 1.053], [4.645, 7.495, 5.831], [11.077, 1.378, 8.091], [7.73, 9.717, 9.712], [3.965, 1.009, 7.996], [0.309, 7.164, 2.966], [5.104, 1.806, 5.767], [2.212, 5.026, 10.023], [2.872, 8.664, 2.912], [9.569, 1.666, 5.782], [3.789, 0.391, 10.966], [2.2, 2.801, 4.715], [3.252, 10.61, 4.908], [7.025, 4.123, 10.286], [10.817, 9.662, 3.013], [2.142, 3.117, 7.513], [0.114, 5.618, 0.84], [5.618, 9.349, 3.511], [2.537, 2.629, 0.955], [8.51, 5.652, 9.017], [8.703, 1.001, 2.864], [9.132, 9.542, 5.036], [10.92, 8.236, 0.239], [7.399, 2.902, 4.479], [6.219, 5.789, 6.755], [2.343, 6.841, 0.975], [9.889, 8.524, 8.416], [6.448, 5.825, 3.981], [2.514, 0.368, 2.554], [6.675, 1.118, 0.64], [6.105, 3.475, 2.105], [8.653, 5.438, 1.055], [1.433, 7.772, 9.138], [9.04, 1.851, 11.025], [4.12, 6.375, 3.387], [1.521, 5.613, 7.367], [9.943, 11.016, 9.644], [6.165, 6.284, 1.047], [4.005, 6.492, 8.285], [7.268, 8.289, 6.929], [6.989, 0.19, 6.701], [1.884, 4.909, 2.578], [0.628, 8.47, 5.756], [1.606, 10.017, 0.297], [7.761, 1.661, 8.817], [5.826, 0.34, 9.354], [2.353, 10.365, 8.435], [8.631, 7.578, 11.026], [4.641, 4.018, 4.062], [4.96, 0.942, 3.084], [8.652, 4.396, 6.771], [4.412, 3.61, 9.152], [1.599, 1.388, 9.877], [0.116, 0.975, 0.887], [9.756, 3.811, 3.505]], "Ta": [[7.753, 0.446, 10.425], [1.945, 8.245, 10.822], [5.246, 5.212, 2.281], [1.721, 4.493, 0.705], [5.941, 1.388, 7.574], [1.8, 1.015, 4.387], [1.757, 4.443, 5.778], [5.621, 2.387, 4.109], [9.543, 9.16, 10.114], [10.433, 8.284, 4.417], [10.053, 0.036, 2.168], [9.938, 6.891, 1.391], [4.022, 10.183, 3.303], [4.113, 10.401, 9.265], [9.223, 3.34, 5.215], [2.219, 6.772, 2.985], [2.07, 0.759, 0.683], [10.694, 1.935, 9.992], [8.018, 3.77, 8.53], [5.017, 5.686, 5.31], [7.426, 6.042, 10.666], [3.206, 4.786, 8.434], [5.835, 7.489, 7.724], [1.877, 1.222, 7.881]]}}, "run_times": ["melt and quench on the learned potential PET-MAD-S 1.6 (with VASP's single points, to correct its pressure), 6 runs (99 to 100 atoms): 5,688 to 19,646 s each on 4 vCPUs (AMD EPYC, Intel Xeon).", "r²SCAN+rVV10 relaxation in VASP, 6 runs (99 to 100 atoms): 808 to 6,715 s each on 16 vCPUs (AMD EPYC, Intel Xeon).", "r²SCAN response to a field in VASP, 4 runs (99 to 100 atoms): 1,628 to 3,655 s each on 16 vCPUs (AMD EPYC, Intel Xeon).", "r²SCAN+rVV10 force constants in VASP, 4 runs (99 to 100 atoms): 918 to 1,286 s each on 16 vCPUs (AMD EPYC).", "r²SCAN+rVV10 elastic constants in VASP, 6 runs (99 to 100 atoms): 1,103 to 1,906 s each on 16 vCPUs (AMD EPYC, Intel Xeon).", "HSE06 levels in VASP, 4 runs (99 to 100 atoms): 325 to 589 s each on 16 vCPUs (AMD EPYC, Intel Xeon).", "r²SCAN optical spectrum in VASP, 4 runs (99 to 100 atoms): 743 to 1,320 s each on 16 vCPUs (AMD EPYC, Intel Xeon)."]}